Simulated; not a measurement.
{"series": "A molecule parts over two of the surface's atoms (the etchant: HF; the proton's relay: none; the surface: bare wurtzite ZnO(10-10); the atoms to which its halves are drawn: Zn and O; the earlier steps' gas: HF)", "what_changes": "the number of earlier steps on that atom", "about": "These values are gathered from the members' own records, and the series may have further members that aren't given here. A pair of members is compared in the methods that have both. The methods disagree on it if two put it in opposite orders, each by more than any stated margin, and it's otherwise too close to tell if one is within that margin. Signs are counted likewise. A percentage is null where the mean size is within the margin. Agreement between methods doesn't show that they're right.", "quantities": [{"quantity": "the largest rise on the whole way from the reactants to the products, any desorption included, in eV", "methods_and_checks": ["Plane-wave PAW DFT on slabs in VASP 6.6.1, with no zero-point terms. A learned potential proposed the structures, r²SCAN+rVV10 converged them, and any other method is a single point on those. This sort of step hasn't been checked against measurements. Where 17 saddles from the same search were set against experiments, mostly for small molecules on silicon and metals, r²SCAN+rVV10's energy from the gas was off by 0.38 eV on average (70% of their mean size), and too low in 16. These checks, and any counts of repeated searches, are from calculations in our DFT code, another code. The quickest 26 of 28 steps that were searched afresh in both codes had the same sort of outcome, though in one a search found only a part of the path. Their r²SCAN+rVV10 barriers and other energies differed by a mean 0.018 eV (under 2%), and by at most 0.05 eV but for two reaction energies (0.13 and 0.28 eV), whose searches probably found different products. The other 2 weren't compared. RPBE has no dispersion term, so can put a state that dispersion binds, as it does a large adsorbed molecule, far too high. The methods' agreement is therefore also counted without it."], "members": [{"member": "0", "note": "No saddle was found.", "r²SCAN+rVV10": 0.0}, {"member": "1", "note": "Its own record lists a doubt. In its path's product the new halogen lies nearer to a second cation, Zn119.", "r²SCAN+rVV10": 0.67, "HSE06-D3(BJ)": 0.67, "rev-vdW-DF2": 0.66, "RPBE": 0.68}]}, {"quantity": "the reaction energy, in eV", "methods_and_checks": ["Plane-wave PAW DFT on slabs in VASP 6.6.1, with no zero-point terms. A learned potential proposed the structures, r²SCAN+rVV10 converged them, and any other method is a single point on those. This sort of step hasn't been checked against measurements. Where 17 saddles from the same search were set against experiments, mostly for small molecules on silicon and metals, r²SCAN+rVV10's energy from the gas was off by 0.38 eV on average (70% of their mean size), and too low in 16. These checks, and any counts of repeated searches, are from calculations in our DFT code, another code. The quickest 26 of 28 steps that were searched afresh in both codes had the same sort of outcome, though in one a search found only a part of the path. Their r²SCAN+rVV10 barriers and other energies differed by a mean 0.018 eV (under 2%), and by at most 0.05 eV but for two reaction energies (0.13 and 0.28 eV), whose searches probably found different products. The other 2 weren't compared. RPBE has no dispersion term, so can put a state that dispersion binds, as it does a large adsorbed molecule, far too high. The methods' agreement is therefore also counted without it."], "members": [{"member": "0", "note": "Its path ends as F (on 1 Zn) + H (on 1 O).", "r²SCAN+rVV10": -1.55, "HSE06-D3(BJ)": -1.47, "rev-vdW-DF2": -1.38, "RPBE": -1.1}, {"member": "1", "note": "Its own record lists a doubt. Its path ends as *ZnF–F + H (on 1 O), where F131 is shared with Zn119. It's to the lowest product found. The path's own is -1.16 eV in r²SCAN+rVV10. The lowest product also has Zn115–F129 formed, which its energy includes. In the lowest product the surface's protons have also moved (H130 from O122 to O123). ", "r²SCAN+rVV10": -1.44, "HSE06-D3(BJ)": -1.22, "rev-vdW-DF2": -1.17, "RPBE": -1.03}], "agreement": {"margin": 0.03, "all methods but RPBE": {"on_each_member's_sign": {"agree": 2, "disagree": 0}, "on_each_pair's_order": {"agree": 1, "disagree": 0}}, "all methods": {"on_each_member's_sign": {"agree": 2, "disagree": 0}, "on_each_pair's_order": {"agree": 1, "disagree": 0}}, "HSE06-D3(BJ) against r²SCAN+rVV10": {"on_each_member's_sign": {"agree": 2, "disagree": 0}, "on_each_pair's_order": {"agree": 1, "disagree": 0}, "mean_difference": 0.15, "mean_absolute_difference_as_percent_of_the_mean_size": 10.0, "mean_absolute_difference_in_changes_between_members_as_percent_of_their_mean_size": 127.3}, "rev-vdW-DF2 against r²SCAN+rVV10": {"on_each_member's_sign": {"agree": 2, "disagree": 0}, "on_each_pair's_order": {"agree": 1, "disagree": 0}, "mean_difference": 0.22, "mean_absolute_difference_as_percent_of_the_mean_size": 14.7, "mean_absolute_difference_in_changes_between_members_as_percent_of_their_mean_size": 90.9}, "RPBE against r²SCAN+rVV10": {"on_each_member's_sign": {"agree": 2, "disagree": 0}, "on_each_pair's_order": {"agree": 1, "disagree": 0}, "mean_difference": 0.43, "mean_absolute_difference_as_percent_of_the_mean_size": 28.8, "mean_absolute_difference_in_changes_between_members_as_percent_of_their_mean_size": 36.4}}}]}